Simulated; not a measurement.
{"property": "core-level binding energies and their shifts (XPS)", "surface": "amorphous Si₂N₂O with 1.7 NH₂, 3.4 OH and 3.4 NH per nm²", "species": "CF2 (difluorocarbene), after a reaction on the surface. Its C is bonded to 1 N and 1 Si of the surface. It has gone into one of the slab's bonds. Within the slab 1 Si–N bond opened.", "structure_from": "r²SCAN+rVV10 in our DFT code relaxed it, after a search with a learned potential. That search was for the whole adsorbate and met this product on the way, so other products may lie lower, and the barrier to it wasn't calculated. In that functional it lies at -2.48 eV from the clean slab and the free adsorbate.", "slab": "The slab was cut from a glass that learned NEP potentials quenched from the melt, and that r²SCAN+rVV10 relaxed to zero stress. Its lower part is held, and the cut bonds there are capped with H. The learned PET-MAD-S 1.6 annealed both the glass and the slab's top, and r²SCAN+rVV10 then chose among several forms. Here its cell has 38 N, 18 O, 35 Si, 24 H, C and 2 F in all, on 1.18 nm², which makes 0.85 of the added species per nm². This is one patch of 1.2 nm² of one glass, whose sites differ from each other and from other patches'. Its top has tetrahedra that share an edge, which may be unusually reactive. The clean face is metastable, as a rearranged form of a slab of 115 atoms lies about 2.6 eV lower in r²SCAN+rVV10.", "definition": "A binding energy is the energy that takes one electron out of that atom's core shell, with the other electrons relaxed and the nuclei held, as in the main line of an X-ray photoelectron spectrum (XPS). It counts from the clean face's vacuum level, with the substrate's own lines held where they are on the clean face, as spectra are aligned in practice. A measured spectrum counts from the sample's Fermi level, and so lies several eV lower, so it's the distances between the lines here, the substrate's included, that compare with one. A shift is this line less the other, so that a positive one is a higher binding energy. Its initial-state part is the change in the depth of the shell's Kohn–Sham level without a hole, and its final-state part is the rest, which is negative where the hole is better screened. Satellites, multiplets and vibrations are left out.", "method": "Plane-wave PAW DFT in VASP 6.6.1, in r²SCAN, HSE06 and PBEsol, all on that one structure, with a cutoff of 450 eV, real-space projectors, Gaussian smearing of 0.05 eV, the Γ point, and the Coulomb kernel cut off across the vacuum. The PAW files are N_GW, O, Si_GW, H, C and F. Each energy is the difference of two self-consistent total energies, with and without the hole (ΔSCF). The hole is spherical and has no spin, and the rest of the core is frozen. The runs have no spin. The electron leaves the slab. Our own classical correction turns the thin slab, with a hole in every cell, into a thick solid with one hole. It treats the hole as a charge in a layered dielectric (after Komsa and Pasquarello, Phys. Rev. Lett. 110, 095505, 2013), whose permittivity is the slab's own answer to a field in r²SCAN. With a hole the bands' fillings are held, with few or no empty bands, so VASP's warnings of too few bands and of their order are expected. The energy is minimised until a step gains under 3 meV, or for at most 16 steps (twice, if those still gain over 30), in PBEsol from the ground state's orbitals, and then in each other functional from the last one's. That aims at the state which grows out of the ground state, though where the hole pulls an empty level down, electrons can drift into it. Charges are Bader's, from critic2, and count the hole's own. They're only a rough guide to a shift, since a hole makes its atom's basin swell, and the border between two atoms of one element moves easily. So a species' gain of Bader electrons overstates what the hole draws from the slab, most of all where its atom is bonded to the surface. A bond here is a distance within about 0.4 Å of the sum of two covalent radii.", "scale": "The calculation gives only differences, so each functional is made to match one measured line of each element, which no shift depends on: C 1s at 290.84 eV in CH4 gas (as given by Wang and Chong, 2025); F 1s at 694.31 eV in HF gas (as given by Beach, 1985); N 1s at 405.52 eV in NH3 gas (as given by Jana and Herbert, 2023); Si 2p3/2 at 107.1 eV in SiH4 gas (our estimate from the 107.3 eV that Ozaki et al., 2016 give for Si 2p, which we take for the doublet's centre); O 1s at 539.9 eV in H2O gas (as given by Ozaki et al., 2016).", "known_errors": "Our lab check was on OH, water and small molecules on oxides, half of them on TiO₂. r²SCAN missed 14 measured shifts between two lines of one element in one sample by 0.30 eV on average, or 11% of their mean size (HSE06 by 0.31 eV and PBEsol by 0.29 eV), and by 1.1 at most, and had the right sign in 14 of the 14 of 0.2 eV or more. It missed 4 distances between lines of unlike elements by 0.34 eV on average, or 0.16% (HSE06 by 0.26 eV and PBEsol by 0.53 eV), and by 0.5 at most. That met our own marks. It had no case like this one, with such a species on this sort of substrate, so these values' errors may be larger. On the molecules by which we chose the PAW files, r²SCAN's shifts differed on average from those of all-electron PySCF, whose whole core relaxes, by 0.05 eV for C (1%; 10 molecules; 0.03 eV in the final-state part alone), 0.03 eV for F (3%; 8 molecules; 0.01 eV in the final-state part alone), 0.04 eV for N (1%; 8 molecules; 0.02 eV in the final-state part alone), 0.18 eV for Si (7%; 6 molecules; 0.11 eV in the final-state part alone) and 0.03 eV for O (2%; 8 molecules; 0.05 eV in the final-state part alone). In tests on a few insulators and semiconductors, a line moved by 0.03 eV on average and 0.16 at most with the holes twice as far apart, at the same coverage (21 holes, in PBEsol); by 0.03 eV on average and 0.10 at most with a thicker slab (9 holes, in PBEsol); by 0.01 eV on average and 0.08 at most with a finer k-mesh (15 holes, in PBEsol); by 0.03 eV on average and 0.13 at most with a cutoff of 600 eV and exact projectors (9 holes, in r²SCAN). Between our thin slabs of one compound, the distance of the substrate's own lines from each other varies by up to about 0.4 eV (0.7 in SrTiO₃). No shift of a surface species from a free molecule was checked against measurements, and such a one also has the error of the face's vacuum level. The lines are for this coverage, and include the field of the species in the other cells. In three PBEsol tests outside metals, a quarter of the coverage moved a line by 0.14 to 0.37 eV, or 14 to 27% of the species' change to the vacuum level. A line also depends on its structure: bonds 0.02 Å shorter moved one molecule's Hf 4f by 0.22 eV.", "substrate": {"about": "Its own lines are of a hole on one atom near the clean slab's middle, which is only 5 Å under its outermost atoms, moved by their initial-state shifts to the mean of that element's atoms there.", "binding_energy_eV": {"Si 2p3/2": {"r²SCAN": 106.66, "HSE06": 106.7, "PBEsol": 106.46}, "N 1s": {"r²SCAN": 402.2, "HSE06": 402.26, "PBEsol": 402.29}, "O 1s": {"r²SCAN": 536.35, "HSE06": 536.32, "PBEsol": 536.35}}, "standard_deviation_of_those_atoms'_levels_in_r²SCAN_eV": {"Si": 0.25, "N": 0.28, "O": 0.31}, "electronic_permittivity_in_the_slab's_middle_in_r²SCAN": 3.3, "change_of_the_vacuum_level_from_the_clean_face's_in_r²SCAN_eV": 0.22}, "lines": [{"line": "C 1s", "atom": "C1", "which_is": "C in CF2, bonded to 2 F, and to N and Si of the surface", "atoms_like_it_with_itself": 1, "bond_lengths_ang": {"F": [1.4, 1.42], "surface N": [1.4], "surface Si": [1.91]}, "height_over_the_clean_face's_outermost_heavy_atom_ang": -1.6, "binding_energy_eV": {"r²SCAN": 293.98, "HSE06": 294.23, "PBEsol": 293.85}, "shifts": [{"from": "free CF2's C bonded to 2 F", "eV": {"r²SCAN": -4.22, "HSE06": -4.34, "PBEsol": -4.26}, "initial-state_part_in_r²SCAN_eV": -1.1, "final-state_part_in_r²SCAN_eV": -3.12}], "in_r²SCAN": {"bader_charge_without_and_with_the_hole_e": [0.96, 0.25], "species'_gain_of_bader_electrons_with_the_hole": 0.96, "correction_for_the_hole's_images_already_included_eV": 2.52}}, {"line": "F 1s", "atom": "F2", "which_is": "F in CF2, bonded to C", "atoms_like_it_with_itself": 2, "bond_lengths_ang": {"C": [1.4]}, "height_over_the_clean_face's_outermost_heavy_atom_ang": -1.2, "binding_energy_eV": {"r²SCAN": 691.16, "HSE06": 691.14, "PBEsol": 691.1}, "shifts": [{"from": "free CF2's F bonded to C", "eV": {"r²SCAN": -4.33, "HSE06": -4.33, "PBEsol": -4.43}, "initial-state_part_in_r²SCAN_eV": -2.3, "final-state_part_in_r²SCAN_eV": -2.03}], "in_r²SCAN": {"bader_charge_without_and_with_the_hole_e": [-0.68, 0.04], "species'_gain_of_bader_electrons_with_the_hole": 0.39, "range_of_the_like_atoms'_initial-state_shifts_from_this_one_eV": [0.0, 0.11], "correction_for_the_hole's_images_already_included_eV": 2.56}}, {"line": "N 1s", "atom": "N3", "which_is": "surface N bonded to 2 Si, and to C of the species", "atoms_like_it_with_itself": 1, "bond_lengths_ang": {"Si": [1.72, 1.77], "species C": [1.4]}, "height_over_the_clean_face's_outermost_heavy_atom_ang": -2.7, "binding_energy_eV": {"r²SCAN": 403.16, "HSE06": 403.24, "PBEsol": 403.23}, "shifts": [{"from": "the substrate's own line", "eV": {"r²SCAN": 0.96, "HSE06": 0.97, "PBEsol": 0.94}, "initial-state_part_in_r²SCAN_eV": 0.77, "final-state_part_in_r²SCAN_eV": 0.19}], "in_r²SCAN": {"bader_charge_without_and_with_the_hole_e": [-1.93, -1.52], "correction_for_the_hole's_images_already_included_eV": 2.45}}, {"line": "Si 2p3/2", "atom": "Si4", "which_is": "surface Si bonded to O and 2 N, and to C of the species", "atoms_like_it_with_itself": 1, "bond_lengths_ang": {"O": [1.62], "N": [1.71, 1.73], "species C": [1.91]}, "height_over_the_clean_face's_outermost_heavy_atom_ang": -2.0, "binding_energy_eV": {"r²SCAN": 106.65, "HSE06": 106.72, "PBEsol": 106.47}, "shifts": [{"from": "the substrate's own line", "eV": {"r²SCAN": -0.01, "HSE06": 0.02, "PBEsol": 0.01}, "initial-state_part_in_r²SCAN_eV": -0.1, "final-state_part_in_r²SCAN_eV": 0.09}], "in_r²SCAN": {"bader_charge_without_and_with_the_hole_e": [3.05, 2.9], "correction_for_the_hole's_images_already_included_eV": 2.5}}], "agreement_of_the_functionals": {"shifts_whose_sign_they_agree_on": 3, "shifts_whose_sign_they_disagree_on": 0, "other_shifts_within_0.1_eV_of_zero_in_one_or_more": 1, "their_mean_span": "0.07 eV, or 3% of the shifts' mean size"}, "clean_face's_top_atoms'_binding_energies_in_r²SCAN_eV": ["N bonded to H and 2 Si, 1.9 Å deep: 402.54", "N bonded to H and 2 Si, 1.5 Å deep: 403.23", "Si bonded to O and 3 N, 3.4 Å deep: 106.54", "Si bonded to O and 3 N, 2.1 Å deep: 107.15", "N bonded to 2 H and Si, 0.0 Å deep: 403.89", "Si bonded to 4 N, 2.6 Å deep: 106.60", "Si bonded to 4 N, 3.4 Å deep: 106.84", "Si bonded to 3 O and N, 1.8 Å deep: 107.29", "N bonded to 3 Si, 2.8 Å deep: 402.23"], "structure": {"about": "In Å, with z along the outward normal. The atoms with lines are numbered, and the rest of the species and the slab's nearest atoms follow.", "cell_ang": [[10.922, 0.0, 0.0], [0.068, 10.791, 0.0], [0.0, 0.0, 22.0]], "atoms": ["C1 0.00 0.00 0.00", "F2 -1.28 -0.42 0.38", "N3 -0.06 0.91 -1.07", "Si4 1.16 -1.45 -0.45", "F 0.45 0.63 1.19", "O 0.05 -2.51 -0.97", "N 2.03 -2.10 0.87", "Si 1.07 0.61 -2.33", "N 2.10 -0.67 -1.69", "Si -0.52 2.59 -0.75", "H 0.75 2.56 1.06", "H 1.38 -2.42 1.58", "H 2.75 -1.51 1.27", "H -2.64 1.80 -0.02", "N 1.88 2.13 -2.47", "O 0.42 3.20 0.43", "N -2.19 2.59 -0.48", "N -0.37 3.56 -2.18", "Si -0.92 -3.57 -0.18", "H 7.39 -2.37 0.94", "N 0.59 0.51 -4.01", "H -1.22 -2.94 2.09", "O 7.22 -0.93 -1.38", "Si 3.88 -0.70 -1.79", "O 6.86 -1.61 1.22", "N -0.63 -3.52 1.50", "N -2.56 -3.38 -0.64", "H 2.87 -3.92 1.08", "Si 6.30 -0.74 -0.02"]}, "run_times": ["the ground state of a slab in VASP, in PBEsol and then r²SCAN and then HSE06, with its answer to a field (118 atoms): 1,034 s on 16 vCPUs (AMD EPYC).", "a core hole of a slab in VASP, in PBEsol and then r²SCAN and then HSE06, 4 runs (118 atoms): 394 to 690 s each on 16 vCPUs (AMD EPYC, Intel Xeon)."]}